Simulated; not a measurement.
{"formula": "BaLa2Ti3O10", "space_group": "Cmcm", "property": "electric field gradients and quadrupole couplings", "method": {"name": "r²SCAN", "program": "dft", "known_error": "In our tests on 74 crystals, 83 quadrupole couplings of various elements lay typically 10% from the measured ones, and within 25% four times in five, though small ones can be far off."}, "notes": ["The gradients are for atoms at rest. Vzz is the tensor's principal value of largest size. A coupling is the size of eQVzz/h, for the isotope's tabulated quadrupole moment Q (Stone, IAEA, INDC(NDS)-0833, 2021). A site's number counts its element's sites in the structure's order.", "The remaining notes are on the crystal's structure and ground state.", "The gap in r²SCAN is typically 20 to 30% too narrow, by our tests."], "caution": "Some of these results are doubtful; see the notes after them.", "values": {"sites": {"Ba": {"Vzz_1e21_V_per_m2": -17.9, "asymmetry": 0.42, "isotope": "137Ba", "quadrupole_coupling_size_MHz": 102, "highest_NQR_line_MHz": 52.5}, "La1": {"Vzz_1e21_V_per_m2": 14.0, "asymmetry": 0.13, "Vzz_axis": "along c", "isotope": "139La", "quadrupole_coupling_size_MHz": 70.0, "highest_NQR_line_MHz": 15.0}, "La2": {"Vzz_1e21_V_per_m2": 17.2, "asymmetry": 0.02, "Vzz_axis": "along b", "isotope": "139La", "quadrupole_coupling_size_MHz": 85.7, "highest_NQR_line_MHz": 18.4}, "Ti1": {"Vzz_1e21_V_per_m2": -3.13, "asymmetry": 0.0, "isotope": "49Ti", "quadrupole_coupling_size_MHz": 18.7, "highest_NQR_line_MHz": 4.0}, "Ti2": {"Vzz_1e21_V_per_m2": 1.61, "asymmetry": 0.92, "isotope": "49Ti", "quadrupole_coupling_size_MHz": 9.6, "highest_NQR_line_MHz": 1.87}, "O1": {"Vzz_1e21_V_per_m2": -0.75, "asymmetry": 0.63, "isotope": "17O", "quadrupole_coupling_size_MHz": 0.464, "highest_NQR_line_MHz": 0.131}, "O2": {"Vzz_1e21_V_per_m2": 1.45, "asymmetry": 0.66, "isotope": "17O", "quadrupole_coupling_size_MHz": 0.899, "highest_NQR_line_MHz": 0.252}, "O3": {"Vzz_1e21_V_per_m2": 2.57, "asymmetry": 0.23, "isotope": "17O", "quadrupole_coupling_size_MHz": 1.59, "highest_NQR_line_MHz": 0.473}, "O4": {"Vzz_1e21_V_per_m2": 1.22, "asymmetry": 0.94, "isotope": "17O", "quadrupole_coupling_size_MHz": 0.752, "highest_NQR_line_MHz": 0.201}, "O5": {"Vzz_1e21_V_per_m2": 0.31, "asymmetry": 0.26, "isotope": "17O", "quadrupole_coupling_size_MHz": 0.19, "highest_NQR_line_MHz": 0.056}, "O6": {"Vzz_1e21_V_per_m2": -1.02, "asymmetry": 0.44, "isotope": "17O", "quadrupole_coupling_size_MHz": 0.633, "highest_NQR_line_MHz": 0.183}, "O7": {"Vzz_1e21_V_per_m2": 2.73, "asymmetry": 0.3, "isotope": "17O", "quadrupole_coupling_size_MHz": 1.69, "highest_NQR_line_MHz": 0.499}}}, "structure": {"cell": {"a": 3.914, "b": 28.37, "c": 7.679}, "sites": [["Ba", "4c", 0, 0.2589, 0.25], ["La", "4c", 0, 0.4266, 0.25], ["La", "4c", 0, 0.579, 0.25], ["Ti", "4a", 0, 0, 0], ["Ti", "8f", 0, 0.1473, 0.5039], ["O", "4b", 0, 0.5, 0], ["O", "4c", 0, 0.1456, 0.25], ["O", "4c", 0, 0.875, 0.25], ["O", "4c", 0, 0.9865, 0.25], ["O", "8f", 0, 0.0669, 0.0424], ["O", "8f", 0, 0.2081, 0.5433], ["O", "8f", 0, 0.367, 0.0064]], "relaxed_in": "r²SCAN", "starting_structure": "a calculated one from the Materials Project"}, "ground_state": {"method": "r²SCAN", "program": "dft", "energy_above_hull_meV_per_atom": 0, "magnetic_order": "none"}, "notes_on_the_results": {"notes": ["Where the asymmetry is near 1, Vzz's sign and axis say little."]}, "run_times": {"this_property": ["r²SCAN single point with electric field gradients (32 atoms, 120 k-points): 16 s on 16 vCPUs (AMD EPYC)."]}}